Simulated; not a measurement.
{"formula": "MnGeF6", "space_group": "R-3", "property": "refractive index and optical absorption", "method": {"name": "r²SCAN+U by independent particles, moved to HSE06's gap, without excitons, local fields, phonons or spin–orbit coupling", "program": "dft", "known_error": "We have no test on magnets, and in our tests on 54 other crystals with direct gaps over 1.2 eV, it missed the refractive index measured below the gap by 3% on average."}, "notes": ["In a magnet one shift for all transitions is crude, and those within an ion's own shell, which colour many such crystals, are missing.", "The onsets share the error of HSE06's gap. We have no test on such salts of divalent manganese, and in our tests on ten ionic halides without moments, to which it gave 4 to 6 eV, HSE06 was 1.1 to 2.6 eV narrower than the measured band gap.", "The remaining notes are on the crystal's structure and ground state.", "In our tests on five chlorides and bromides, the gap in r²SCAN with a U was up to 1.5 eV too narrow. We have tested no fluoride, whose gap may be several eV too narrow.", "r²SCAN+U can choose the wrong magnetic order, or give one to a crystal that really has none."], "values": {"refractive_index_at_long_wavelengths": 1.45, "electronic_permittivity": 2.12, "refractive_index_at_589_nm": 1.46, "refractive_index_at_589_nm_by_polarisation": {"across c": 1.46, "along c": 1.47}, "birefringence_at_long_wavelengths": 0.003, "birefringence_at_589_nm": 0.004, "abbe_number": 77, "onset_of_direct_absorption_at_1_per_μm_eV": 5.89, "onset_above_band_gap_eV": 0.68, "onset_of_direct_absorption_at_10_per_μm_eV": 6.72, "direct_absorption_at_589_nm_per_μm": 0, "efficiency_of_an_ideal_solar_cell_0.5_μm_thick_by_direct_absorption_percent": 0.0}, "structure": {"cell": {"a": 5.083, "c": 13.656}, "sites": [["Mn", "3a", 0, 0, 0], ["Ge", "3b", 0, 0, 0.5], ["F", "18f", 0.0312, 0.3927, 0.243]], "relaxed_in": "r²SCAN+U (U = 1.7 eV on Mn)", "starting_structure": "a calculated one from the Alexandria database"}, "ground_state": {"method": "r²SCAN+U", "program": "dft", "energy_above_hull_meV_per_atom": 0, "magnetic_order": "antiferromagnetic"}, "notes_on_the_results": {"notes": ["Every transition is moved up by 1.14 eV, which makes the least direct gap 5.21 eV, as in HSE06. That is also its band gap.", "The transition across r²SCAN+U's least direct gap is forbidden or nearly so: its Kane energy 2|p|²/m is under 0.01 eV. The first transition at that point whose mean Kane energy is 1 eV or more lies 3.06 eV higher.", "Direct absorption that is under 1 per μm, but can still matter in a thick piece, begins at the least direct gap of 5.21 eV.", "Some polarisation reaches 1 per μm at 5.81 eV, and at 6.02 eV all of them do, a spread of 0.21 eV. By axis, it is first reached at 5.91 eV across c and 5.86 eV along c.", "Up to 12 eV, the mean ε₂, smoothed by 0.1 eV, has peaks of 0.61 at 7.0 eV and 1.4 at 10.1 eV."]}, "run_times": {"this_property": ["HSE06 single point with band energies (16 atoms, 24 k-points, bands at 4 k-points, spin-polarised): 25 s on 16 vCPUs (AMD EPYC).", "r²SCAN+U single point with independent-particle optics (16 atoms, 216 k-points, 127 bands, k·p interpolation between the k-points, spin-polarised): 71 s on 16 vCPUs (AMD EPYC).", "r²SCAN+U single point with independent-particle optics (16 atoms, 216 k-points, 1 k-point for the optics, 37 empty bands, spin-polarised): 30 s on 16 vCPUs (AMD EPYC).", "Together these used 34 vCPU-minutes."]}}